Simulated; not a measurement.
{"series": "A molecule breaks one of a surface atom's bonds (the etchant: F₂; the proton's relay: none; the surface: Si(100)-(2×1), with one F on each dimer atom; the site: 1; the atom's end groups: F₃; the atom's bonds to the solid: 1; the earlier steps: 2 × F₂; the kind of bond: one to the solid)", "what_changes": "the atom's replaced neighbours", "about": "These values are gathered from the members' own records, and the series may have further members that aren't given here. A pair of members is compared in the methods that have both. The methods disagree on it if two put it in opposite orders, each by more than any stated margin, and it's otherwise too close to tell if one is within that margin. Signs are counted likewise. A percentage is null where the mean size is within the margin. Agreement between methods doesn't show that they're right.", "quantities": [{"quantity": "the reaction energy, in eV", "methods_and_checks": ["Plane-wave PAW DFT on slabs in the DFT code, with no zero-point terms. A learned potential proposed the structures, r²SCAN+rVV10 converged them, and any other method is a single point on those. Where 17 saddles from the same search were set against experiments, mostly for small molecules on silicon and metals, r²SCAN+rVV10's energy from the gas was off by 0.38 eV on average (70% of their mean size), and too low in 16. Against seven measured activation energies of eliminations from silanes, halodisilanes and germanes in the gas, r²SCAN+rVV10 with zero-point terms was off by 0.18 eV on average (8%), and missed our mark on the changes between like reactions (0.28 eV off, or about 100% of their mean size). On those molecules ωB97M-V (7%) and CCSD(T) (5%) met our marks. The highest step of one atom's removal didn't predict the measured activation energies of eight whole etches of Si and SiO₂, and missed our mark. Three of those, all by halogens or their atoms, had a stage for which no path to a stable product was found, and the other five were off by 0.8 eV on average (about 80%). RPBE has no dispersion term, so can put a state that dispersion binds, as it does a large adsorbed molecule, far too high. The methods' agreement is therefore also counted without it."], "members": [{"member": "1 Ge, bond to *Si (a back bond)", "note": "Its own record lists a doubt. A search for the etchant's first reaction there has a record of its own. Earlier steps left its group in a pit, and the value includes the relief of any strain there.", "r²SCAN+rVV10": -7.58, "HSE06-D3(BJ)": -7.47, "rev-vdW-DF2": -7.31, "RPBE": -7.75, "ωB97M-V": -7.6}, {"member": "2 Ge, bond to *Ge (a back bond)", "note": "Its own record lists a doubt. A search for the etchant's first reaction there has a record of its own. Earlier steps left its group in a pit, and the value includes the relief of any strain there.", "r²SCAN+rVV10": -6.81, "HSE06-D3(BJ)": -6.66, "rev-vdW-DF2": -6.59, "RPBE": -7.04, "ωB97M-V": -6.78}, {"member": "3 Ge, bond to *Ge (a back bond)", "note": "Its own record lists a doubt. A search for the etchant's first reaction there has a record of its own. Earlier steps left its group in a pit, and the value includes the relief of any strain there.", "r²SCAN+rVV10": -6.82, "HSE06-D3(BJ)": -6.67, "rev-vdW-DF2": -6.6, "RPBE": -7.04, "ωB97M-V": -6.8}, {"member": "none, bond to *Si (a back bond)", "note": "Its own record lists a doubt. A search for the etchant's first reaction there has a record of its own. Earlier steps left its group in a pit, and the value includes the relief of any strain there.", "r²SCAN+rVV10": -7.78, "HSE06-D3(BJ)": -7.65, "rev-vdW-DF2": -7.49, "RPBE": -7.89, "ωB97M-V": -7.82}], "agreement": {"margin": 0.03, "all methods but RPBE": {"on_each_member's_sign": {"agree": 4, "disagree": 0}, "on_each_pair's_order": {"agree": 5, "disagree": 0, "too_close_to_tell": 1}}, "all methods": {"on_each_member's_sign": {"agree": 4, "disagree": 0}, "on_each_pair's_order": {"agree": 5, "disagree": 0, "too_close_to_tell": 1}}, "HSE06-D3(BJ) against r²SCAN+rVV10": {"on_each_member's_sign": {"agree": 4, "disagree": 0}, "on_each_pair's_order": {"agree": 5, "disagree": 0, "too_close_to_tell": 1}, "mean_difference": 0.135, "mean_absolute_difference_as_percent_of_the_mean_size": 1.9, "mean_absolute_difference_in_changes_between_members_as_percent_of_their_mean_size": 3.8}, "rev-vdW-DF2 against r²SCAN+rVV10": {"on_each_member's_sign": {"agree": 4, "disagree": 0}, "on_each_pair's_order": {"agree": 5, "disagree": 0, "too_close_to_tell": 1}, "mean_difference": 0.25, "mean_absolute_difference_as_percent_of_the_mean_size": 3.4, "mean_absolute_difference_in_changes_between_members_as_percent_of_their_mean_size": 7.1}, "ωB97M-V against r²SCAN+rVV10": {"on_each_member's_sign": {"agree": 4, "disagree": 0}, "on_each_pair's_order": {"agree": 5, "disagree": 0, "too_close_to_tell": 1}, "mean_difference": -0.0025, "mean_absolute_difference_as_percent_of_the_mean_size": 0.4, "mean_absolute_difference_in_changes_between_members_as_percent_of_their_mean_size": 6.8}, "RPBE against r²SCAN+rVV10": {"on_each_member's_sign": {"agree": 4, "disagree": 0}, "on_each_pair's_order": {"agree": 5, "disagree": 0, "too_close_to_tell": 1}, "mean_difference": -0.182, "mean_absolute_difference_as_percent_of_the_mean_size": 2.5, "mean_absolute_difference_in_changes_between_members_as_percent_of_their_mean_size": 11.2}}}]}